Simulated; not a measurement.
{"material": "amorphous GeO₂", "defect": "Cl in place of O", "method": "These results are calculated by density functional theory, in the hybrid HSE06 unless a key names another functional. The film is modelled by 6 periodic cells, with no surface, which were chosen from 11 for a low energy and a wide gap. First the learned potential PET-MAD-S 1.6 quenched them from the melt at about 60 K/ps, with springs to keep hot anions from pairing. r²SCAN then aged each by keeping whichever of over 100 local disturbances lowered it, and r²SCAN+rVV10 relaxed it to zero stress. Plain r²SCAN then relaxed its atoms once more. Each site is a random O atom of a cell. The film only relaxes about the defect, and isn't melted or annealed with it, so an impurity that was there during growth may be bonded otherwise. Our plane-wave PAW DFT code relaxed each charge at fixed volume and spin, first in r²SCAN (500 eV) from distorted starts and from the neighbouring charges' structures, and then in HSE06 (450 eV) from the best of those, at the k-point (¼, ¼, ¼), with Γ too for the band edges. Spin–orbit coupling and zero-point motion are left out. Charged cells have Kumagai and Oba's correction, and vertical levels that of Gake et al., both in our own code, with the film's dielectric constants from perturbation theory in r²SCAN, at Γ in one to three of its cells.", "known_error": "In our tests, mostly on vacancies, H and main-group guests in oxides and nitrides, a site's thermodynamic level in HSE06 moved by 0.05 eV in VASP at the same structures (root mean square), by 0.2 in a cell four times as large, and by 0.2 with 60% more starts, which moved a mean of six sites by 0.1. Most hardly moved, and a few by 1 eV or more. Those starts moved HSE06's vertical levels by 0.4 eV, and formation energies in both HSE06 and r²SCAN by 0.2, apart from two sites in Si₃N₄. Where we compared them, HSE06's gaps of such cells lay from about 1.5 eV under measured ones (SiO₂ and AlN) to about 1 over (Nb₂O₅), so whether a level near an edge is in a real film's gap isn't settled.", "check_against_measurements": "In HSE06, eleven vertical levels in amorphous oxides were 0.9 eV from measured absorption, photoemission and detrapping energies (root mean square), which misses our bar of 0.6, though an absorption also has the attraction that these leave out. The error in a change was 1.2 eV, against 2.1 for predicting none. HSE06's thermodynamic levels in two silicate glasses failed against redox potentials in melts: under 80% of pairs were in order, and changes were worse than predicting none. A melt compensates each charge and these cells don't, and the errors follow the defect's charge, by about 1 eV for each unit.", "definitions": "A level is the Fermi level at which two relaxed charges are equal in energy, whatever barrier lies between them. A vertical level keeps the atoms of its first charge, and has no attraction between electron and hole. Each method's edges are its own highest filled and lowest empty levels of the same cell with nothing added. They can be tail states, and they and the film's own traps can lie on the miscoordinated atoms that a fast quench leaves. U is the level at which a charge gains an electron less that at which it loses one. It is given only at sites where every carrier is on or beside the defect, so its mean needn't be the difference of the mean levels. A carrier counts as spread if under about half of it lies in a sphere of 15 atoms' volume. So small a cell can't hold a shallow, hydrogen-like state. A state with no unpaired electron is spin-restricted. Each method has its own state of each charge, which is the lowest that it found, except that one with a spread carrier has to be 0.7 eV lower to count, and one with a carrier trapped elsewhere 0.5 eV. Charges that weren't tried can be lower, as the film itself can trap further carriers. A bond is any contact within 0.45 Å of the covalent radii's sum that no third atom bridges at over 80°. Formation energies have the Fermi level at the method's own valence edge, and exchange atoms with Cl₂ molecules and O₂ molecules. They leave out what the glass itself gained, where undoing the defect shows a gain. An atom's spin or share is that in its Voronoi cell.", "charges_tried": ["+1", "0", "−1"], "site": "1 of 6", "place_angstrom": [6.88, 6.09, 9.13], "bonds_of_the_O_that_was_there_in_r2scan": "Ge at 1.75, Ge at 1.76 Å", "the_host_cells_atoms_by_number_of_bonds_in_r2scan": {"Ge": {"4": 36}, "O": {"2": 72}}, "structure_before_relaxing_made_from_the_r2scan_host": {"lattice_angstrom": [[11.444, -0.068, -0.373], [-0.068, 12.42, 0.459], [-0.373, 0.459, 12.699]], "positions_angstrom": {"Ge1": [3.76, 1.46, 8.54], "Ge2": [0.64, 10.19, 10.14], "Ge3": [9.76, 11.11, 5.65], "Ge4": [7.08, 12.01, 9.67], "Ge5": [5.91, 4.74, 8.58], "Ge6": [6.96, 0.12, 1.42], "Ge7": [3.32, 8.8, 7.38], "Ge8": [0.88, 7.41, 3.14], "Ge9": [10.49, 8.45, 7.55], "Ge10": [5.76, 1.45, 11.22], "Ge11": [6.03, 5.96, 5.7], "Ge12": [4.54, 4.21, 11.34], "Ge13": [0.27, 11.69, 3.42], "Ge14": [8.16, 3.76, 5.12], "Ge15": [1.44, 3.83, 12.11], "Ge16": [4.86, 7.42, 12.42], "Ge17": [2.68, 9.98, 2.54], "Ge18": [5.54, 9.24, 9.69], "Ge19": [11.09, 4.19, 6.23], "Ge20": [-0.17, 1.21, 6.78], "Ge21": [9.24, 10.26, 10.93], "Ge22": [9.39, 7.96, 2.38], "Ge23": [6.57, 2.08, 7.36], "Ge24": [7.41, 10.18, 3.67], "Ge25": [11.04, 1.77, 0.88], "Ge26": [1.26, 6.89, 6.11], "Ge27": [7.54, 7.35, 8.1], "Ge28": [8.21, 2.91, 2.11], "Ge29": [0.89, 6.27, 0.23], "Ge30": [9.81, 11.58, 0.73], "Ge31": [2.2, 9.34, 12.5], "Ge32": [4.9, 8.51, 4.62], "Ge33": [7.41, 5.89, 1.35], "Ge34": [0.74, 2.91, 9.08], "Ge35": [9.13, 7.42, 12.09], "Ge36": [1.94, 11.64, 7.79], "O37": [2.0, 11.35, 3.38], "O38": [0.73, 11.54, 9.04], "O39": [10.75, 7.72, 3.42], "O40": [8.85, 8.56, 10.79], "O41": [8.56, 11.0, 12.35], "O42": [9.99, 7.98, 0.74], "O43": [-0.13, 2.69, 5.87], "O44": [2.2, 10.05, 10.9], "O45": [10.34, 1.03, 12.32], "O46": [4.0, 8.82, 8.98], "O47": [7.2, 0.84, 10.44], "O48": [-0.19, 7.68, 6.62], "O49": [9.27, 7.39, 8.2], "O50": [3.12, 3.36, 11.92], "O51": [4.82, 2.18, 7.36], "O52": [8.93, 3.19, 3.67], "O53": [0.53, 3.16, 10.78], "O54": [8.59, 9.48, 2.59], "O55": [8.43, 6.52, 2.62], "O56": [9.79, 12.65, 6.44], "O57": [5.65, 8.4, 11.22], "O58": [6.99, 0.42, 7.7], "O59": [0.75, 5.27, 5.72], "O60": [0.22, 4.37, 8.26], "O61": [11.0, 10.74, 1.7], "O62": [6.97, 1.68, 2.2], "O63": [11.59, 8.7, 8.89], "O64": [5.23, 5.09, 7.0], "O65": [6.9, 4.88, 4.66], "O66": [10.4, 6.26, 11.86], "O67": [4.81, 5.71, 12.12], "O68": [1.22, 12.79, 6.71], "O69": [9.61, 2.77, 1.06], "O70": [6.83, 8.86, 8.59], "O71": [2.57, 7.23, 7.22], "O72": [4.83, 6.77, 4.71], "O73": [4.55, 9.16, 6.2], "O74": [8.69, -0.15, 1.33], "O75": [0.0, 0.98, 2.76], "O76": [1.9, 7.39, 4.55], "O77": [6.58, 8.83, 4.34], "O78": [4.05, 9.3, 3.34], "O79": [2.1, 10.03, 7.13], "O80": [0.99, 2.8, 0.84], "O81": [7.37, 2.39, 5.86], "O82": [7.71, 6.5, 12.42], "O83": [2.35, 2.47, 8.58], "O84": [0.73, 8.37, 12.38], "O85": [6.99, 3.35, 8.51], "O86": [9.37, 4.56, 6.12], "O87": [4.39, 1.25, 10.16], "O88": [9.79, 9.9, 6.9], "O89": [6.29, 11.24, 2.87], "O90": [8.56, 11.1, 9.56], "O91": [7.15, 7.08, 6.42], "O92": [11.1, 10.93, 4.53], "O93": [5.89, 3.14, 11.66], "O94": [1.48, 8.75, 2.23], "O95": [4.52, 4.48, 9.6], "O96": [3.01, 10.24, 0.84], "O97": [10.94, 10.61, 10.99], "O98": [3.29, 8.02, 12.79], "O99": [8.21, 11.12, 4.89], "O100": [0.92, 6.08, 1.99], "O101": [5.96, 0.07, 0.0], "O102": [3.44, 12.25, 8.41], "O103": [5.73, 10.94, 10.03], "O104": [7.15, 4.21, 1.62], "O105": [1.58, 5.57, 12.19], "O106": [-0.32, 1.65, 8.48], "O107": [6.05, 6.98, 1.27], "Cl108": [6.88, 6.09, 9.13]}}, "gap_in_hse06_ev": 5.41, "gap_in_r2scan_ev": 4.13, "levels": [{"charges": "+1/0", "above_valence_edge_in_hse06_ev": 4.45, "below_conduction_edge_in_hse06_ev": 0.95, "above_valence_edge_in_r2scan_ev": 3.39, "notes_on_hse06": ["Here the spin changes on the atoms beside the Cl, and hardly on the Cl itself."]}, {"charges": "0/−1", "above_valence_edge_in_hse06_ev": 3.8, "below_conduction_edge_in_hse06_ev": 1.61, "above_valence_edge_in_r2scan_ev": 2.92, "notes_on_hse06": ["Here a carrier lies mainly on the film's atoms beyond the defect's first neighbours at charge −1, in a trap that the film has anyway or that the defect made."]}, {"charges": "+1/−1", "above_valence_edge_in_hse06_ev": 4.13, "below_conduction_edge_in_hse06_ev": 1.28, "above_valence_edge_in_r2scan_ev": 3.16, "notes_on_hse06": ["Here a carrier lies mainly on the film's atoms beyond the defect's first neighbours at charge −1, in a trap that the film has anyway or that the defect made."]}], "vertical_levels": [{"from_charge": "0", "to_charge": "+1", "above_valence_edge_in_hse06_ev": 1.69, "below_conduction_edge_in_hse06_ev": 3.71}, {"from_charge": "0", "to_charge": "−1", "above_valence_edge_in_hse06_ev": 5.65, "below_conduction_edge_in_hse06_ev": -0.24, "notes_on_hse06": ["Here it lies within the conduction band."]}], "states_in_hse06": [{"charge": "+1", "unpaired_electrons": 0, "lowest_of_the_charges_tried_at_fermi_levels": "below 4.13 eV", "formation_energy_in_hse06_ev": -1.33, "formation_energy_in_r2scan_ev": -0.53, "correction_included_in_hse06_ev": 0.37, "bonds_of_the_added_Cl": "Ge at 2.15 Å", "unpaired_electrons_tried_in_either_method": [0], "starts": {"HSE06": 1, "r²SCAN": 9}, "largest_force_ev_per_angstrom": 0.033, "relaxed_positions_of_atoms_that_moved_over_0.15_angstrom": {"Ge2": [0.75, 10.34, 10.15], "Ge3": [9.78, 11.33, 5.57], "Ge4": [6.99, 11.88, 9.65], "Ge5": [5.52, 4.11, 8.34], "Ge9": [10.63, 8.82, 7.44], "Ge14": [8.1, 3.6, 5.12], "Ge20": [-0.11, 1.33, 6.65], "Ge23": [6.68, 1.89, 7.31], "Ge26": [1.14, 7.07, 6.06], "Ge27": [7.69, 7.46, 8.04], "O38": [1.06, 11.74, 9.17], "O39": [10.79, 7.53, 3.38], "O43": [0.15, 2.86, 5.88], "O47": [7.04, 0.82, 10.29], "O48": [-0.08, 8.25, 6.4], "O49": [9.38, 7.73, 7.97], "O51": [4.91, 2.41, 7.67], "O54": [8.7, 9.48, 2.76], "O56": [9.81, 12.98, 6.12], "O58": [6.83, 0.22, 7.63], "O59": [0.34, 5.56, 5.81], "O61": [11.06, 10.82, 1.59], "O63": [11.7, 8.91, 8.82], "O64": [5.12, 5.19, 7.07], "O65": [6.82, 4.73, 4.78], "O71": [2.42, 7.26, 7.22], "O73": [4.58, 9.03, 6.3], "O81": [7.24, 2.18, 5.73], "O85": [7.09, 3.29, 8.32], "O86": [9.26, 4.25, 6.25], "O87": [4.23, 1.15, 10.23], "O88": [10.06, 10.4, 7.02], "O92": [11.03, 11.01, 4.4], "O95": [4.41, 4.34, 9.63], "O100": [1.04, 6.06, 1.91], "O102": [3.56, 12.44, 8.13], "O105": [1.54, 5.57, 12.03], "Cl108": [7.38, 5.88, 9.46]}}, {"charge": "0", "unpaired_electrons": 1, "carriers": "on or beside the defect", "formation_energy_in_hse06_ev": 3.13, "formation_energy_in_r2scan_ev": 2.87, "bonds_of_the_added_Cl": "Ge at 2.13 Å", "atoms_with_most_spin": [{"atom": "Ge27", "spin": 0.56, "from_the_added_atom_angstrom": 3.0, "bonds": "O at 1.76, O at 1.76, O at 1.78 Å"}, {"atom": "O49", "spin": 0.14, "from_the_added_atom_angstrom": 4.7, "bonds": "Ge at 1.73, Ge at 1.76 Å"}], "other_minima": [{"uncorrected_energy_over_this_in_hse06_ev": -0.25, "unpaired_electrons": 1, "carriers": "some trapped elsewhere in the film"}], "unpaired_electrons_tried_in_either_method": [1], "starts": {"HSE06": 2, "r²SCAN": 15}, "largest_force_ev_per_angstrom": 0.029, "relaxed_positions_of_atoms_that_moved_over_0.15_angstrom": {"Ge2": [0.62, 10.49, 10.12], "Ge3": [10.05, 11.76, 5.28], "Ge4": [7.03, 11.84, 9.58], "Ge5": [6.04, 4.41, 8.65], "Ge6": [7.1, 0.01, 1.44], "Ge7": [3.13, 8.9, 7.52], "Ge8": [0.92, 7.14, 3.19], "Ge9": [10.7, 9.42, 7.12], "Ge10": [5.77, 1.25, 11.24], "Ge11": [6.24, 5.96, 5.9], "Ge12": [4.58, 4.0, 11.36], "Ge13": [0.5, 11.76, 3.06], "Ge14": [8.09, 3.53, 5.16], "Ge16": [4.84, 7.26, 12.24], "Ge17": [2.75, 9.76, 2.59], "Ge18": [5.52, 9.06, 9.6], "Ge19": [10.94, 4.39, 6.53], "Ge20": [0.14, 1.68, 6.4], "Ge22": [9.33, 7.86, 2.61], "Ge23": [6.56, 1.84, 7.22], "Ge24": [7.57, 10.28, 3.98], "Ge25": [10.99, 1.88, 0.75], "Ge26": [0.96, 7.22, 6.17], "Ge27": [8.07, 7.76, 7.86], "Ge30": [9.87, 11.66, 0.56], "Ge31": [2.19, 9.16, 12.36], "Ge32": [4.96, 8.62, 4.84], "Ge33": [7.23, 5.92, 1.45], "Ge35": [9.1, 7.49, 12.3], "Ge36": [1.95, 11.9, 7.86], "O37": [2.2, 11.34, 3.1], "O38": [0.95, 11.98, 9.3], "O39": [10.7, 7.1, 3.34], "O40": [8.96, 8.52, 10.9], "O42": [9.78, 8.11, 0.94], "O43": [0.44, 3.33, 5.92], "O45": [10.19, 1.21, 12.16], "O47": [7.13, 0.72, 10.29], "O48": [0.08, 8.72, 6.17], "O49": [9.03, 8.99, 7.05], "O53": [0.59, 2.86, 10.77], "O54": [8.86, 9.4, 3.2], "O55": [8.05, 6.68, 2.79], "O56": [10.17, 13.48, 5.53], "O57": [5.75, 8.23, 11.12], "O58": [6.9, 0.18, 7.57], "O59": [-0.32, 6.11, 6.49], "O60": [0.17, 4.41, 8.52], "O61": [11.23, 10.87, 1.32], "O63": [11.33, 9.18, 8.74], "O64": [5.4, 5.29, 7.3], "O65": [6.81, 4.69, 4.88], "O66": [10.31, 6.25, 12.15], "O67": [4.92, 5.57, 11.93], "O68": [1.42, 13.01, 6.63], "O70": [6.55, 8.57, 8.31], "O71": [2.26, 7.4, 7.32], "O72": [5.07, 6.88, 5.0], "O73": [4.19, 9.33, 6.22], "O74": [8.83, -0.24, 1.35], "O75": [0.21, 1.05, 2.48], "O76": [1.76, 6.8, 4.67], "O77": [6.59, 9.19, 4.88], "O78": [4.13, 9.1, 3.4], "O79": [1.98, 10.21, 7.47], "O80": [0.86, 3.01, 0.72], "O81": [7.24, 2.08, 5.65], "O82": [7.66, 6.58, 12.61], "O84": [0.66, 8.34, 12.53], "O85": [7.15, 3.1, 8.3], "O86": [9.25, 4.01, 6.38], "O88": [10.65, 11.13, 6.8], "O89": [6.48, 11.16, 2.94], "O90": [8.51, 10.93, 9.49], "O91": [7.64, 6.8, 6.44], "O92": [11.18, 11.13, 4.13], "O93": [5.89, 2.92, 11.78], "O94": [1.34, 8.76, 2.73], "O95": [4.61, 4.04, 9.6], "O96": [3.13, 9.8, 0.88], "O98": [3.2, 7.76, 12.25], "O99": [8.38, 11.44, 4.99], "O100": [1.26, 5.99, 1.92], "O101": [6.13, -0.16, 0.0], "O102": [3.54, 12.35, 8.37], "O103": [5.73, 10.75, 9.98], "O105": [1.43, 5.55, 11.88], "O106": [-0.31, 1.78, 8.11], "O107": [5.78, 6.86, 1.19], "Cl108": [7.39, 5.6, 9.79]}}, {"charge": "−1", "unpaired_electrons": 0, "carriers": "some trapped elsewhere in the film", "lowest_of_the_charges_tried_at_fermi_levels": "above 4.13 eV", "formation_energy_in_hse06_ev": 6.93, "formation_energy_in_r2scan_ev": 5.79, "correction_included_in_hse06_ev": 0.3, "bonds_of_the_added_Cl": "Ge at 2.12 Å", "trapped_pairs": [{"what": "a pair of electrons", "mainly_on": [{"atom": "Ge5", "share": 0.5, "from_the_added_atom_angstrom": 3.4, "bonds": "O at 1.86, O at 1.88, O at 2.07 Å"}, {"atom": "O64", "share": 0.15, "from_the_added_atom_angstrom": 4.5, "bonds": "Ge at 1.71, Ge at 1.88 Å"}]}], "other_minima": [{"uncorrected_energy_over_this_in_hse06_ev": 0.68, "unpaired_electrons": 0}], "unpaired_electrons_tried_in_either_method": [0, 2], "starts": {"HSE06": 2, "r²SCAN": 22}, "largest_force_ev_per_angstrom": 0.03, "relaxed_positions_of_atoms_that_moved_over_0.15_angstrom": {"Ge1": [3.86, 1.72, 8.74], "Ge2": [0.57, 10.35, 10.03], "Ge3": [9.95, 11.66, 5.36], "Ge6": [7.12, 0.08, 1.52], "Ge7": [3.28, 8.96, 7.42], "Ge8": [0.83, 7.11, 3.17], "Ge9": [10.62, 9.19, 7.07], "Ge11": [5.91, 5.88, 5.81], "Ge12": [4.41, 3.95, 11.14], "Ge13": [0.46, 11.7, 3.18], "Ge16": [4.7, 7.17, 12.09], "Ge17": [2.66, 9.73, 2.5], "Ge19": [11.02, 4.36, 6.6], "Ge20": [0.07, 1.57, 6.53], "Ge22": [9.28, 7.84, 2.51], "Ge24": [7.53, 10.22, 3.88], "Ge26": [1.11, 7.2, 6.16], "Ge27": [7.88, 7.65, 7.83], "Ge29": [0.81, 6.13, 0.18], "Ge31": [2.09, 9.11, 12.3], "Ge33": [7.21, 5.85, 1.31], "Ge34": [0.65, 2.75, 9.14], "Ge36": [2.05, 11.94, 8.01], "O37": [2.16, 11.27, 3.16], "O38": [0.83, 11.87, 9.28], "O39": [10.61, 7.08, 3.33], "O42": [9.8, 8.02, 0.86], "O43": [0.41, 3.21, 6.01], "O44": [2.08, 9.81, 10.71], "O45": [10.24, 1.17, 12.26], "O46": [4.25, 8.73, 8.83], "O48": [0.22, 8.69, 6.17], "O49": [9.1, 8.39, 6.84], "O50": [3.06, 3.35, 12.08], "O52": [8.96, 3.34, 3.75], "O53": [0.54, 2.8, 10.86], "O54": [8.85, 9.41, 3.07], "O55": [7.93, 6.76, 2.6], "O56": [10.1, 13.36, 5.66], "O59": [-0.12, 6.05, 6.53], "O60": [0.22, 4.36, 8.6], "O61": [11.19, 10.83, 1.42], "O62": [7.11, 1.61, 2.34], "O63": [11.23, 9.03, 8.7], "O64": [5.13, 4.78, 6.86], "O65": [7.15, 5.1, 4.86], "O66": [10.22, 6.19, 12.08], "O67": [4.61, 5.67, 11.25], "O70": [7.12, 8.86, 8.81], "O71": [2.45, 7.43, 7.25], "O73": [4.17, 9.36, 5.98], "O74": [8.84, -0.22, 1.42], "O75": [0.23, 1.0, 2.6], "O76": [1.76, 6.77, 4.6], "O77": [6.57, 9.01, 4.63], "O78": [4.11, 9.06, 3.18], "O79": [2.12, 10.24, 7.58], "O80": [0.9, 2.96, 0.83], "O81": [7.16, 2.35, 5.69], "O82": [7.58, 6.58, 12.44], "O83": [2.18, 2.19, 8.57], "O84": [0.56, 8.28, 12.49], "O86": [9.31, 4.11, 6.46], "O87": [4.4, 1.13, 10.34], "O88": [10.35, 10.89, 6.86], "O89": [6.44, 11.16, 2.9], "O91": [6.62, 7.15, 6.78], "O92": [11.13, 11.07, 4.23], "O94": [1.27, 8.7, 2.68], "O95": [4.28, 3.61, 9.41], "O96": [2.91, 9.86, 0.77], "O98": [3.1, 7.72, 12.39], "O99": [8.29, 11.34, 4.96], "O100": [1.12, 5.94, 1.9], "O101": [6.16, 0.05, 0.09], "O102": [3.55, 12.42, 8.64], "O105": [1.35, 5.49, 11.89], "O106": [-0.46, 1.76, 8.2], "O107": [5.61, 6.45, 1.03], "Cl108": [8.85, 6.14, 8.94]}}]}